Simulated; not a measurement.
{"what": "The passage of one Fe atom through hexagonal bilayer SiO₂ with no defect.", "series": ["Metals through hexagonal bilayer SiO₂ with no defect (the metal changes)", "Fe through openings in hexagonal bilayer SiO₂ (the opening changes)", "Fe through sheets with no defect (the sheet changes)"], "method": "Plane-wave PAW DFT in our DFT code, with a smooth cutoff about 540 eV, Gaussian smearing of 0.01 eV, a dipole correction and a search for lower electronic states at each minimum and top. Structures, and every value that names no other method, are from r²SCAN+rVV10 on Γ alone, at its own lattice constant. The values of HSE06+rVV10, rev-vdW-DF2, RPBE are single points at those structures, and not their own minima or saddles. HSE06's rVV10 has our DFT code's own fitted damping. RPBE has no dispersion. The periodic cell is neutral, with one guest, and the sheet free-standing, with no substrate, metal film or field. Energies are static, with no zero-point or thermal terms, and with collinear spin and no spin–orbit coupling.", "search": "The learned potential PET-MAD-S 1.6 proposed the structures: it dropped the atom on up to ten spots of each face (or of one, where they're alike) and put it at 16 random places in the sheet, all within 3.2 Å of the cell's middle, and relaxed 3 ways through, of which 2 had their minima relaxed in DFT. The minima and tops given here were then relaxed in r²SCAN+rVV10, with every atom free and the cell fixed, the tops by a climbing elastic band. The atom was also dropped on any of the usual sites that those lacked in r²SCAN+rVV10 itself. The path is the lowest over all those hops, which may be joined through copies by symmetry. Hops that looked far lower than the highest weren't climbed. No path was tried on which the atom stays behind in place of one of the sheet's, so a lower route may exist.", "lab_check": "The barriers are unchecked, as we found no measured one for a metal's passage through a known opening. Against related measurements, mostly on supported sheets or bulk crystals, r²SCAN+rVV10 missed two of our marks. Taking a top under the free atom's energy plus 0.3 eV as passable, it gave 4 of 5 reported outcomes (3 of them inferred with DFT's help), but not the only one that was blocked, Au at bilayer silica. For K on graphene it gave a binding 46% (0.46 eV) stronger, and a height just over 7% lower, than those on graphite, against marks of 25% and 7%. It met our marks on 6 bond lengths in graphene's holes (1.2% off on average; 4 are EXAFS fits of N-doped carbon powders) and on adatoms' sites and magnetism (5 of 6 right, but not Co's site).", "known_errors": "The search can miss a lower path or minimum. A second one, with other random starts and twice the effort, moved 5 of 58 random cases' barriers by over 0.1 eV: one down by 0.4 eV (53%), and four up by 8 to 14%. Another learned potential led DFT to a barrier over 0.1 eV lower in 2 of 27 (by 4 to 5%), and to such a deeper minimum in 1 of 28 (by 7% of its binding). Cells about twice as large moved 10 barriers by 0.05 eV on average (1.5% of their mean, but 45% of the smallest), and their binding energies by up to 7%, though the cases that depend most on the k-mesh weren't among them. In 4 cases VASP, on the same structures, differed by up to 0.02 eV in the barrier (at most 8%) and up to 0.13 eV in the binding energy (29% of that one).", "definitions": "A minimum counts if the guest has pulled none of the sheet's atoms from its place, or else only where no other was found. A landing is the lowest such one that an atom dropped from that side relaxed into, which can lie within the sheet, or at which the proposed paths stopped at over 2.6 Å from the middle on that side, if the way from there has the same top. A barrier is the path's top over that landing, so it leaves out the energy to get away again afterwards. The binding energy is the free atom's and the empty sheet's, less that of the deepest minimum that counts, which needn't lie on the path. A height is over the sheet's middle plane, as that lies about the atom. The solid metal is bcc Fe.", "empty_sheet": {"cell": "Si28O56", "unstrained_lattice_constant_A": 5.262, "faces_are_alike": true, "widest_straight_channel_radius_to_the_nuclei_A": 2.62, "cell_moment_muB": {"r²SCAN+rVV10": 0.0, "HSE06+rVV10": 0.0, "rev-vdW-DF2": 0.0, "RPBE": 0.0}, "highest_filled_and_lowest_empty_level_from_the_upper_vacuum_eV": {"r²SCAN+rVV10": [-8.43, -2.34], "HSE06+rVV10": [-9.31, -2.25]}}, "free_atom_moment_muB": {"r²SCAN+rVV10": 4.0, "HSE06+rVV10": 4.0, "rev-vdW-DF2": 4.0, "RPBE": 4.0}, "energies": {"barrier_from_above_eV": {"r²SCAN+rVV10": 0.41, "HSE06+rVV10": 0.56, "rev-vdW-DF2": 0.45, "RPBE": 0.87}, "binding_energy_eV": {"r²SCAN+rVV10": 0.21, "HSE06+rVV10": -0.04, "rev-vdW-DF2": 0.13, "RPBE": -0.2}, "top_over_the_free_atom_eV": {"r²SCAN+rVV10": 0.19, "HSE06+rVV10": 0.61, "rev-vdW-DF2": 0.33, "RPBE": 1.07}, "deepest_minimum_over_the_solid_metal_eV": {"r²SCAN+rVV10": 4.67}, "top_over_the_solid_metal_eV": {"r²SCAN+rVV10": 5.08}}, "agreement": {"barrier_from_above": "The 4 functionals span 0.46 eV (112% of r²SCAN+rVV10's value), and agree on the sign.", "binding_energy": "The 4 functionals span 0.41 eV (195% of r²SCAN+rVV10's value), and differ in sign.", "top_over_the_free_atom": "The 4 functionals span 0.88 eV (463% of r²SCAN+rVV10's value), and agree on the sign."}, "rates": {"about": "log₁₀ of the passages a second of an atom at the upper landing, by Arrhenius's law with an assumed, and not calculated, attempt frequency of 10¹³ per second. It leaves out getting away on the far side, and the atom's leaving by easier ways.", "at_100_C": {"r²SCAN+rVV10": 7.5, "HSE06+rVV10": 5.4, "rev-vdW-DF2": 6.9, "RPBE": 1.2, "spread_in_decades": 6.2}, "at_400_C": {"r²SCAN+rVV10": 9.9, "HSE06+rVV10": 8.8, "rev-vdW-DF2": 9.6, "RPBE": 6.5, "spread_in_decades": 3.4}}, "landing_from_above": {"height_A": 4.46, "nearest_neighbours_A": {"O": [2.27]}, "guest_hirshfeld_moment_muB": 3.93, "guest_bader_charge_e": 0.07, "largest_move_of_a_sheet_atom_A": 0.09, "cell_moment_muB": {"r²SCAN+rVV10": 4.0, "HSE06+rVV10": 4.0, "rev-vdW-DF2": 4.0, "RPBE": 4.0}, "highest_filled_and_lowest_empty_level_from_the_upper_vacuum_eV": {"r²SCAN+rVV10": [-4.11, -2.8], "HSE06+rVV10": [-4.48, -2.63]}}, "top_of_the_path": {"height_A": 2.13, "nearest_neighbours_A": {"O": [2.48, 2.48, 2.7, 2.72], "Si": [2.98, 3.04, 3.06, 3.16, 3.17]}, "guest_hirshfeld_moment_muB": 3.55, "guest_bader_charge_e": 0.26, "largest_move_of_a_sheet_atom_A": 0.18, "cell_moment_muB": {"r²SCAN+rVV10": 4.0, "HSE06+rVV10": 4.0, "rev-vdW-DF2": 4.0, "RPBE": 4.0}, "highest_filled_and_lowest_empty_level_from_the_upper_vacuum_eV": {"r²SCAN+rVV10": [-3.87, -2.66], "HSE06+rVV10": [-4.19, -2.37]}, "energy_of_bending_the_sheet_alone_eV": 0.17}, "path": {"about": "From above to below, in r²SCAN+rVV10. Energies count from the landing from above, and the images' include the smearing's entropy.", "steps": [{"minimum_eV": 0.0, "height_A": 4.46, "nearest_neighbours_A": {"O": [2.27]}}, {"hop": "climbed", "top_eV": 0.41, "images_height_A": [4.46, 4.32, 4.11, 3.08, 2.13, 1.11, 0.06, -0.01, -0.0], "images_eV": [0.0, 0.02, 0.05, 0.22, 0.41, 0.26, 0.09, 0.08, 0.08], "images_cell_moment_muB": [4.0, 4.0, 4.0, 4.0, 4.0, 4.0, 4.0, 4.0, 4.0]}, {"minimum_eV": 0.08, "height_A": -0.0, "nearest_neighbours_A": {"O": [2.55, 2.55], "Si": [3.09, 3.09, 3.09, 3.09]}}, {"hop": "a copy of another by symmetry", "top_eV": 0.41, "images_height_A": [0.0, 0.01, -0.06, -1.11, -2.13, -3.08, -4.11, -4.32, -4.46], "images_eV": [0.08, 0.08, 0.09, 0.26, 0.41, 0.22, 0.05, 0.02, 0.0], "images_cell_moment_muB": [4.0, 4.0, 4.0, 4.0, 4.0, 4.0, 4.0, 4.0, 4.0]}, {"minimum_eV": 0.0, "height_A": -4.46, "nearest_neighbours_A": {"O": [2.27]}}]}, "structures": {"about": "Cartesian positions in Å, from r²SCAN+rVV10, of the guest and of 24 of the sheet's atoms about its way.", "cell": [[13.155, 4.557, 0.0], [-10.524, 9.114, 0.0], [0.0, 0.0, 18.0]], "empty": ["O 1.32 2.29 2.15", "O 1.31 2.26 -2.15", "O 2.62 0.00 2.15", "O 2.65 0.00 -2.15", "O -1.31 2.27 2.15", "O -1.32 2.29 -2.15", "Si -2.63 -1.52 1.61", "O -2.63 -1.52 0.00", "Si -2.63 -1.52 -1.61", "Si 0.00 -3.04 1.61", "O 0.00 -3.04 0.00", "Si 0.00 -3.04 -1.61", "O -1.31 -2.27 2.15", "O -1.32 -2.29 -2.15", "Si -2.63 1.52 1.61", "O -2.63 1.52 0.00", "Si -2.63 1.52 -1.61", "O -2.64 0.00 2.15", "O -2.62 0.00 -2.15", "Si 2.63 -1.52 1.61", "O 2.63 -1.52 0.00", "Si 2.63 -1.52 -1.61", "O 1.32 -2.29 2.15", "O 1.31 -2.26 -2.15"], "landing_from_above": ["Fe -1.17 -2.03 4.47", "O 1.35 2.34 2.15", "O 1.32 2.28 -2.15", "O 2.56 0.00 2.15", "O 2.62 0.00 -2.15", "O -1.28 2.22 2.15", "O -1.31 2.27 -2.15", "Si -2.64 -1.51 1.61", "O -2.59 -1.54 0.00", "Si -2.62 -1.52 -1.61", "Si 0.01 -3.05 1.61", "O -0.04 -3.01 0.00", "Si -0.01 -3.03 -1.61", "O -1.28 -2.21 2.20", "O -1.31 -2.27 -2.17", "Si -2.63 1.53 1.61", "O -2.63 1.53 0.00", "Si -2.63 1.52 -1.61", "O -2.71 0.00 2.13", "O -2.64 0.00 -2.13", "Si 2.64 -1.51 1.61", "O 2.64 -1.51 0.00", "Si 2.64 -1.52 -1.61", "O 1.36 -2.34 2.13", "O 1.32 -2.29 -2.13"], "top_of_the_path": ["Fe -0.10 -0.06 2.13", "O 1.29 2.26 2.17", "O 1.31 2.28 -2.14", "O 2.62 -0.02 2.17", "O 2.63 0.00 -2.14", "O -1.40 2.42 2.16", "O -1.32 2.28 -2.14", "Si -2.63 -1.52 1.60", "O -2.66 -1.54 0.00", "Si -2.63 -1.52 -1.62", "Si 0.03 -3.05 1.60", "O 0.00 -3.08 -0.01", "Si 0.00 -3.04 -1.62", "O -1.28 -2.23 2.16", "O -1.31 -2.27 -2.14", "Si -2.64 1.55 1.60", "O -2.68 1.54 0.00", "Si -2.64 1.52 -1.62", "O -2.58 0.01 2.16", "O -2.64 0.00 -2.14", "Si 2.66 -1.55 1.61", "O 2.67 -1.54 0.00", "Si 2.64 -1.53 -1.61", "O 1.41 -2.42 2.16", "O 1.33 -2.29 -2.14"]}, "run_times": ["relaxation with r²SCAN+rVV10 in our DFT code (12 atoms): 12 s on 8 vCPUs (AMD EPYC).", "starting structures, relaxed by the learned potential PET-MAD-S 1.6 (84 atoms): 62 s on 4 vCPUs (AMD EPYC).", "r²SCAN+rVV10 relaxations in our DFT code, with searches for lower electronic states, 8 runs (84 to 85 atoms): 29 to 967 s each on 16 vCPUs (AMD EPYC, Intel Xeon).", "a search for resting places and paths, by the learned potential PET-MAD-S 1.6 (85 atoms): 1,348 s on 8 vCPUs (AMD EPYC).", "r²SCAN+rVV10 climbing elastic band in our DFT code, with a search for lower electronic states at its top, 4 runs (85 atoms): 2,737 to 3,921 s each on 16 vCPUs (AMD EPYC, Intel Xeon).", "single points in our DFT code, with searches for lower electronic states, by r²SCAN+rVV10, rev-vdW-DF2, RPBE, 4 runs (1 to 85 atoms): 60 to 490 s each on 16 vCPUs (AMD EPYC).", "HSE06+rVV10 single point in our DFT code, started from r²SCAN+rVV10's, with searches for lower electronic states, 4 runs (1 to 85 atoms): 18 to 39 s each on one H200.", "single points in our DFT code, with searches for lower electronic states, by r²SCAN+rVV10 (84 atoms): 24 s on 16 vCPUs (AMD EPYC).", "r²SCAN+rVV10 relaxation of the solid metal in our DFT code (1 atoms): 13 s on 8 vCPUs (AMD EPYC)."]}